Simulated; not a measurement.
{"reaction": "[Ca(C₂H₄NO₂)(H₂O)₅]⁺ + H₂O ⇌ [Ca(C₂H₄NO₂)(OH)(H₂O)₅] + H⁺", "what": "Loss of a proton from Ca(II) with 1 × glycinate, at a net charge of +1", "ligand": {"name": "glycinate", "as_a_neutral_molecule": "C₂H₅NO₂", "SMILES_without_its_movable_protons,_and_with_its_donors_numbered": "[NH2:1]CC([O-:2])=[O:3]"}, "about": "An equilibrium in water at 25 °C and infinite dilution, of the sort that decides what wet etches, cleans and polishes dissolve and keep in solution. A complex here has one central atom, and is given in its lowest form found, with whatever number of bound waters that has. Ions and ligands are crossed to fill series, so many of these species would really precipitate, polymerise or react further, or form too slowly to be seen, and none of that is considered.", "series": ["Loss of a proton from M(II) with 1 × glycinate, at a net charge of +1", "Loss of a proton from Ca(II) with 1 × L, at a net charge of +1", "Loss of a proton from Ca(II) with n × glycinate, at a net charge of +2 − n", "Loss of a proton from Ca(II) with 1 × glycinate, at a net charge of q"], "method": {"solvent": "There are two models of the water, both inside a continuum. The fuller one gives each solute 12 explicit outer waters, beyond any that are bound to its centre. The other has no outer waters. The continuum has no hydrogen bonds, and hydrates small or highly charged ions too weakly, so without outer waters a reaction that neutralises charge is often too favourable by many powers of ten.", "structures": "The learned potential OrbMol-v2, with a cheap continuum and corrections from DFT, searched the number of bound waters, the donors, the protons' places, the shape and the conformation. The lowest forms were then relaxed in B3LYP-D4 by PySCF, in C-PCM water with SMD's radii, with def2-SVP on H to F, def2-TZVP on heavier atoms (less the main groups' f functions), and diffuse functions on N, chalcogens and halogens. They were ranked by their free energy in ωB97M-V, the main method, less 8 kJ/mol for each bound water, which is our estimate of its gain from outer waters. The lowest was given outer waters, as were any close second and any likely form with one or two more bound waters, which may last only among outer ones. The lowest of those was then taken, by that method and the potential's vibrations, or by DFT's own where those were in doubt. It's used in every method. The model with no outer waters uses the form from which that cluster was begun, which needn't be its own lowest. Except under its clusters, a species is described below as it is with no outer waters.", "outer_waters": "The learned potential searched about 250 arrangements of the outer waters on that form, and B3LYP-D4 relaxed the whole of the likeliest cluster in which the solute keeps its protons and ligands. Its vibrations are from one-sided differences of DFT's forces, less the potential's estimate of their anharmonic error. A solute X has the chemical potential of X(H₂O)₁₂, less that of (H₂O)₁₂ at a twelfth of the liquid's concentration. One minimum so stands for the liquid's many arrangements. Bound waters may come off as it relaxes, which leaves more than 12 outer ones, and those further ones are subtracted at water's own chemical potential. The solute's conformation isn't searched again among the waters, so it may keep an inner hydrogen bond that they would really open. A free ligand, or an ion with only water's ligands, usually has the mean of two or three independent searches. Any CCSD(T) value with outer waters is ωB97M-V's, plus what CCSD(T) changes in the reaction without them, in which each proton is for this counted as H₃O⁺ less H₂O. There is none if a species has another form among the waters.", "free_energies": "All methods share the terms for nuclear motion: a rigid rotor with B3LYP-D4's unscaled harmonic vibrations, from differences of its forces, with Grimme's free-rotor entropy for modes under about 100 cm⁻¹. Small imaginary wavenumbers, which waters' nearly free turns often give, count as real. The terms include the spin's multiplicity and the symmetry number, which for a complex and its clusters is that of its donors on the nearest ideal polyhedron, halved if it's chiral and its ligand isn't. A linear complex has the whole molecule's, if that is larger. Other forms, conformers and orbital degeneracy aren't counted. Solutes are at 1 mol/L, and water is the pure liquid.", "energies": "Final energies are single points by PySCF, in the def2-TZVPD basis with density fitting, in SMD's continuum of water at 25 °C, with SMD18's radii for Br and I and at least 2 Å for each metal. Elements past Kr have def2's scalar-relativistic core potentials, and there is no other relativity, no spin–orbit coupling and no counterpoise correction. The second continuum is C-PCM, with 1.2 times the van der Waals radii (1.32 Å for H, and at least 2.4 Å for metals) and no surface tensions. The values in a vacuum are on the same structures. There most ions with two or more negative charges don't bind their last electrons, which only the basis holds in.", "water": "With outer waters, a water molecule's chemical potential is the step from (H₂O)₁₂ to (H₂O)₁₃, by the means of about 16 searches of each. Without them, it's that of one molecule in the continuum, at 55.34 mol/L.", "protons": "With outer waters, the proton's chemical potential is calculated, as the step from (H₂O)₁₂ to H⁺(H₂O)₁₂. Without them it isn't calculated: its hydration free energy is −1112.5 kJ/mol, which Tissandier and colleagues derived from measurements (as given by Kelly, Cramer and Truhlar, J. Phys. Chem. B 111, 408).", "properties": "Charges, spins and Wiberg's bond orders are of ωB97M-V's orbitals in SMD, in intrinsic atomic orbitals that are built on the free atoms' Hartree–Fock orbitals. The frontier levels are that calculation's too, where the lowest empty one is often a diffuse state, and the dipole is about the centre of mass.", "tests": "Of 464 species that were searched again with twice the starts, 13 came out over 14 kJ/mol lower with outer waters, which is 2.5 powers of ten in a constant, and 13 as much higher. The largest fall was 25 kJ/mol. Of 925 searches of outer waters on ions that had several, 1 ended over 25 kJ/mol above their middle one, or the lower of two. Such a stray is left out, but wouldn't be noticed in a complex with a ligand, which nearly always has only one. In 189 reactions with no outer waters, ωB97M-V/def2-QZVPPD was 2.9 kJ/mol from the main method on average (4.2% of their free energies' mean size). In 189 reactions with no outer waters, ωB97M-V by Psi4 was 0.9 kJ/mol from the main method on average (1.3% of their free energies' mean size).", "runs": "The runs below include those on rival forms, whose warnings needn't apply to the forms that are used."}, "results": [{"model": "with 12 outer waters", "equation": "[Ca(C₂H₄NO₂)(H₂O)₅]⁺ + H₂O ⇌ [Ca(C₂H₄NO₂)(OH)(H₂O)₅] + H⁺", "known_error": "Against 183 pKa values of complexes and oxoacids that were measured, or follow from measured constants, ωB97M-V's values with 12 outer waters were 1.6 powers of ten off on average (26% of their mean size), with a mean error of −0.3. The other methods' average misses were: PBE0-D3(BJ) 2.2, r²SCAN-D4 2.6, CCSD(T) 2.1 (on 81). Between like-charged cases that differ only in the ion or the ligand, the 1548 changes were off by 55% of their measured mean size, and 90% of the 1221 of a power of ten or more had the right sign. Within one oxidation state, the 563 changes were off by 80% of their measured mean size, and 85% of the 362 of a power of ten or more had the right sign. The check of ωB97M-V, whose marks were 2 powers of ten, 50% and 85%, was missed. For the 50 with this case's charges, the mean error was −0.1, with a standard deviation of 2.5. For the 6 with this ion, the mean error was −1.4, with a standard deviation of 2.6. Too few have this ligand to give an error for those.", "scatter": "Independent searches of one solute's outer waters scatter by about 6 kJ/mol, which here is a standard deviation of about 1.4 in the value.", "pKa": {"ωB97M-V": 12.9, "PBE0-D3(BJ)": 11.8, "r²SCAN-D4": 9.6}, "agreement": "The 3 methods agree in sign, and span 3.3, or 26% of ωB97M-V's value. They share the structures and the model of the water, whose errors aren't in that spread."}, {"model": "with no outer waters", "equation": "[Ca(C₂H₄NO₂)(H₂O)₅]⁺ + H₂O ⇌ [Ca(C₂H₄NO₂)(OH)(H₂O)₅] + H⁺", "known_error": "Against 184 pKa values of complexes and oxoacids that were measured, or follow from measured constants, ωB97M-V's values with no outer waters were 3.7 powers of ten off on average (61% of their mean size), with a mean error of −1.6. The other methods' average misses were: PBE0-D3(BJ) 3.7, r²SCAN-D4 3.6, LC-ωPBE-D3(BJ) 3.8, CCSD(T) 4.3 (on 98). Between like-charged cases that differ only in the ion or the ligand, the 1583 changes were off by 91% of their measured mean size, and 87% of the 1256 of a power of ten or more had the right sign. Within one oxidation state, the 564 changes were off by 118% of their measured mean size, and 85% of the 363 of a power of ten or more had the right sign. The check of ωB97M-V, whose marks were 2 powers of ten, 50% and 85%, was missed. For the 50 with this case's charges, the mean error was −2.6, with a standard deviation of 3.1. For the 6 with this ion, the mean error was −0.5, with a standard deviation of 2.7. Too few have this ligand to give an error for those.", "pKa": {"ωB97M-V": 16.5, "PBE0-D3(BJ)": 17.4, "r²SCAN-D4": 15.5, "LC-ωPBE-D3(BJ)": 19.2}, "agreement": "The 4 methods agree in sign, and span 3.7, or 22% of ωB97M-V's value. They share the structures and the model of the water, whose errors aren't in that spread.", "in_another_continuum": {"ωB97M-V in C-PCM": 15.8}}], "free_energy's_parts_kJ_per_mol": {"ωB97M-V energy in a vacuum": 1016.1, "ωB97M-V SMD solvation": 191.9, "the protons' cited hydration": -1112.5, "B3LYP-D4 nuclear motion, with spin and symmetry": -1.6, "total with no outer waters": 94.0, "ωB97M-V change to the model with outer waters": -20.6, "total with 12 outer waters": 73.4}, "species": [{"species": "[Ca(C₂H₄NO₂)(H₂O)₅]⁺", "spin": "singlet", "coordination_number": 7, "shape": "pentagonal bipyramidal", "opposite_each_other": ["H₂O and H₂O", "H₂O and H₂O", "H₂O and carboxyl O of C₂H₄NO₂", "H₂O and carboxyl O of C₂H₄NO₂"], "bonds_to_the_centre": [{"donor": "carboxyl O of C₂H₄NO₂", "B3LYP-D4_lengths_Å": [2.445, 2.452], "ωB97M-V_bond_orders": [0.06, 0.06]}, {"donor": "H₂O", "B3LYP-D4_lengths_Å": [2.391, 2.392, 2.399, 2.402, 2.441], "ωB97M-V_bond_orders": [0.06, 0.06, 0.06, 0.06, 0.06]}], "ωB97M-V_charges_e": {"Ca": 1.76, "C₂H₄NO₂": -0.92, "H₂O, on average": 0.03}, "most_positive_proton": {"on": "O", "ωB97M-V_charge_e": 0.431, "B3LYP-D4_bond_length_Å": 0.97}, "ωB97M-V_levels_eV": {"highest filled": -9.308, "lowest empty": 0.39}, "ωB97M-V_dipole_D": 15.1, "ωB97M-V_SMD_solvation_energy_kJ_per_mol": -341.4, "B3LYP-D4_zero_point_energy_kJ_per_mol": 484.6, "symmetry_number": 2, "searched": {"relaxations by the learned potential": 528, "constitutions ranked by DFT": 91, "forms that DFT began to relax": 12}, "other_forms": [{"form": "[Ca(C₂H₄NO₂)(H₂O)₆]⁺", "spin": "singlet", "shape": "capped trigonal prismatic", "donors": {"carboxyl O of C₂H₄NO₂": 1, "H₂O": 6}, "free_energy_above_it_with_no_outer_waters_kJ_per_mol": {"ωB97M-V": 5.7, "PBE0-D3(BJ)": 0.4, "r²SCAN-D4": -3.1, "LC-ωPBE-D3(BJ)": 7.4}}, {"form": "[Ca(C₂H₄NO₂)(H₂O)₅]⁺", "spin": "singlet", "shape": "pentagonal bipyramidal", "donors": {"amine N of C₂H₄NO₂": 1, "carboxyl O of C₂H₄NO₂": 1, "H₂O": 5}, "free_energy_above_it_with_no_outer_waters_kJ_per_mol": {"ωB97M-V": 0.1, "PBE0-D3(BJ)": -3.4, "r²SCAN-D4": -0.2, "LC-ωPBE-D3(BJ)": -3.7}}], "B3LYP-D4_harmonic_wavenumbers_cm⁻¹": "54i 4i 21 35 46 56 59 75 79 82 85 91 97 98 117 132 139 145 151 182 187 198 206 208 230 253 256 283 291 312 314 344 355 368 375 380 521 575 687 869 919 945 1133 1168 1329 1363 1394 1472 1548 1569 1572 1577 1579 1584 1608 3043 3091 3496 3572 3766 3766 3768 3773 3773 3842 3843 3844 3857 3857", "B3LYP-D4_atoms_Å": "Ca 0.000 0.000 0.000; N -2.994 3.010 2.978; C -3.056 2.637 1.576; C -1.972 1.699 1.046; O -2.014 1.373 -0.181; O -1.062 1.266 1.811; H -3.032 2.179 3.570; H -2.106 3.468 3.186; H -3.027 3.542 0.945; H -4.024 2.154 1.358; O 1.500 1.808 -0.452; O -0.533 -0.091 -2.338; O 1.754 -1.412 -0.943; O 1.267 -0.607 1.949; O -1.264 -2.003 0.331; H 1.818 2.424 0.226; H 1.478 2.321 -1.275; H -0.049 -0.549 -3.042; H -1.284 0.344 -2.769; H 1.722 -2.379 -0.873; H 2.693 -1.184 -0.856; H 2.027 -1.205 2.006; H 1.089 -0.314 2.855; H -2.097 -2.210 -0.122; H -1.310 -2.467 1.181", "forms_compared_with_outer_waters": {"about": "Each is from its own search, and as DFT left it. Their free energies are by ωB97M-V and the learned potential's vibrations, and are unsure by about 10 kJ/mol. ", "forms": [{"form": "[Ca(C₂H₄NO₂)(H₂O)₅]⁺", "spin": "singlet", "shape": "pentagonal bipyramidal", "donors": {"carboxyl O of C₂H₄NO₂": 2, "H₂O": 5}, "free_energy_kJ_per_mol": 0}, {"form": "[Ca(C₂H₄NO₂)(H₂O)₆]⁺", "spin": "singlet", "shape": "capped trigonal prismatic", "donors": {"carboxyl O of C₂H₄NO₂": 1, "H₂O": 6}, "free_energy_kJ_per_mol": 7}, {"form": "[Ca(C₂H₄NO₂)(H₂O)₇]⁺", "spin": "singlet", "shape": "square antiprismatic", "donors": {"carboxyl O of C₂H₄NO₂": 1, "H₂O": 7}, "free_energy_kJ_per_mol": 7}]}, "its_clusters_with_outer_waters": [{"hydrogen_bonds_given_to_the_outer_waters": 10, "hydrogen_bonds_taken_from_them": 7, "ωB97M-V_charge_on_them_e": 0.16, "B3LYP-D4_bonds_to_the_centre_Å": {"carboxyl O of C₂H₄NO₂": [2.475, 2.522], "H₂O": [2.386, 2.411, 2.414, 2.43, 2.478]}, "ωB97M-V_chemical_potential_less_that_with_no_outer_waters_kJ_per_mol": 0.6}], "the_first_cluster's_B3LYP-D4_atoms_Å": "Ca 0.000 0.000 0.000; N -3.738 2.379 2.791; C -3.675 1.947 1.403; C -2.368 1.318 0.941; O -2.244 1.006 -0.279; O -1.423 1.114 1.760; H -3.572 1.592 3.420; H -3.004 3.062 2.987; H -3.877 2.800 0.735; H -4.471 1.210 1.204; O 0.922 2.193 -0.186; O -0.569 -0.573 -2.271; O 2.141 -0.748 -0.998; O 1.319 -0.559 1.963; O -0.985 -2.134 0.549; H 0.905 2.668 0.678; H 1.849 2.211 -0.516; H -0.124 -1.376 -2.618; H -1.526 -0.667 -2.455; H 1.985 -1.342 -1.765; H 2.637 -1.309 -0.357; H 2.083 -1.157 1.822; H 1.544 0.068 2.691; H -1.863 -2.396 0.162; H -1.041 -2.277 1.523; O -3.363 -2.765 -0.569; H -3.314 -3.565 -1.115; H -3.473 -2.021 -1.209; O 1.441 1.209 4.039; H 0.544 0.912 4.342; H 2.023 1.160 4.811; O -1.134 0.362 4.399; H -1.376 0.724 3.517; H -1.027 -0.596 4.215; O 0.317 -4.561 4.299; H 0.631 -5.146 3.590; H 1.076 -4.481 4.898; O 0.399 3.187 2.344; H -0.392 2.621 2.231; H 0.934 2.669 2.982; O -3.374 -0.532 -2.145; H -3.178 0.156 -1.463; H -4.083 -0.179 -2.702; O -6.234 3.483 3.247; H -6.272 3.732 4.182; H -5.318 3.090 3.124; O -0.575 -2.152 3.257; H 0.208 -1.669 2.908; H -0.228 -2.990 3.642; O 2.997 -2.494 0.945; H 2.367 -3.169 0.595; H 3.849 -2.938 1.063; O 0.953 -3.891 -0.254; H 0.690 -4.809 -0.092; H 0.198 -3.330 0.059; O 3.369 1.701 -1.361; H 3.066 0.765 -1.290; H 4.166 1.751 -0.812; O 1.157 -2.686 -2.722; H 1.094 -3.297 -1.949; H 1.487 -3.210 -3.467"}, {"species": "[Ca(C₂H₄NO₂)(OH)(H₂O)₅]", "spin": "singlet", "coordination_number": 7, "shape": "capped trigonal prismatic", "opposite_each_other": ["H₂O and H₂O", "OH and carboxyl O of C₂H₄NO₂"], "bonds_to_the_centre": [{"donor": "carboxyl O of C₂H₄NO₂", "B3LYP-D4_lengths_Å": [2.394], "ωB97M-V_bond_orders": [0.06]}, {"donor": "OH", "B3LYP-D4_lengths_Å": [2.302], "ωB97M-V_bond_orders": [0.08]}, {"donor": "H₂O", "B3LYP-D4_lengths_Å": [2.406, 2.421, 2.445, 2.48, 2.626], "ωB97M-V_bond_orders": [0.06, 0.06, 0.06, 0.06, 0.04]}], "ωB97M-V_charges_e": {"Ca": 1.76, "C₂H₄NO₂": -0.77, "OH": -0.82, "H₂O, on average": -0.04}, "most_positive_proton": {"on": "O", "ωB97M-V_charge_e": 0.428, "B3LYP-D4_bond_length_Å": 0.969}, "ωB97M-V_levels_eV": {"highest filled": -9.762, "lowest empty": 0.563}, "ωB97M-V_dipole_D": 7.84, "ωB97M-V_SMD_solvation_energy_kJ_per_mol": -180.3, "B3LYP-D4_zero_point_energy_kJ_per_mol": 523.9, "symmetry_number": 0.5, "searched": {"relaxations by the learned potential": 176, "constitutions ranked by DFT": 32, "forms that DFT began to relax": 9}, "other_forms": [{"form": "[Ca(C₂H₄NO₂)(OH)(H₂O)₄]", "spin": "singlet", "shape": "capped trigonal prismatic", "donors": {"amine N of C₂H₄NO₂": 1, "carboxyl O of C₂H₄NO₂": 1, "H₂O": 4, "OH": 1}, "free_energy_above_it_with_no_outer_waters_kJ_per_mol": {"ωB97M-V": -4.6, "PBE0-D3(BJ)": -5.2, "r²SCAN-D4": 1.4, "LC-ωPBE-D3(BJ)": -9.8}}, {"form": "[Ca(C₂H₄NO₂)(OH)(H₂O)₄]", "spin": "singlet", "shape": "octahedral", "donors": {"carboxyl O of C₂H₄NO₂": 1, "OH": 1, "H₂O": 4}, "free_energy_above_it_with_no_outer_waters_kJ_per_mol": {"ωB97M-V": 7.0, "PBE0-D3(BJ)": 9.2, "r²SCAN-D4": 12.4, "LC-ωPBE-D3(BJ)": 5.5}}], "B3LYP-D4_harmonic_wavenumbers_cm⁻¹": "40i 23 51 53 63 76 80 84 102 113 117 124 129 140 144 163 174 186 188 212 224 247 255 260 270 276 289 300 306 324 330 353 374 376 457 468 520 524 596 640 677 761 887 908 1004 1033 1037 1092 1167 1301 1364 1415 1470 1571 1574 1576 1585 1588 1590 1618 2797 2842 3021 3090 3378 3486 3559 3768 3772 3819 3819 3825 3834 3845 3852", "B3LYP-D4_atoms_Å": "Ca 0.000 0.000 0.000; N -2.491 2.555 -2.096; C -2.052 1.659 -3.167; C -1.726 0.249 -2.677; O -1.902 -0.022 -1.453; O -1.260 -0.567 -3.518; H -3.427 2.294 -1.777; H -1.500 2.427 -0.703; H -2.783 1.565 -3.991; H -1.128 2.062 -3.614; O 2.020 -0.617 0.916; O -0.945 2.226 0.123; O 0.480 0.642 2.501; O 1.273 1.228 -1.688; O 0.337 -1.834 -1.635; O -1.399 -1.503 1.254; H -2.569 3.508 -2.456; H 2.349 -1.504 1.109; H -0.455 3.035 0.329; H 1.266 0.134 2.100; H 0.804 1.536 2.680; H 0.823 1.894 -2.231; H 1.841 0.744 -2.307; H 1.223 -2.042 -1.965; H -0.190 -1.562 -2.427; H -2.202 -1.921 0.906; H -1.506 -1.494 2.217", "forms_compared_with_outer_waters": {"about": "Each is from its own search, and as DFT left it. Their free energies are by ωB97M-V and the learned potential's vibrations, and are unsure by about 10 kJ/mol. ", "forms": [{"form": "[Ca(C₂H₄NO₂)(OH)(H₂O)₅]", "spin": "singlet", "shape": "capped trigonal prismatic", "donors": {"carboxyl O of C₂H₄NO₂": 1, "OH": 1, "H₂O": 5}, "free_energy_kJ_per_mol": 0}, {"form": "[Ca(C₂H₄NO₂)(OH)(H₂O)₄]", "spin": "singlet", "shape": "capped trigonal prismatic", "donors": {"amine N of C₂H₄NO₂": 1, "carboxyl O of C₂H₄NO₂": 1, "H₂O": 4, "OH": 1}, "free_energy_kJ_per_mol": 38}]}, "its_clusters_with_outer_waters": [{"hydrogen_bonds_given_to_the_outer_waters": 8, "hydrogen_bonds_taken_from_them": 8, "ωB97M-V_charge_on_them_e": -0.16, "B3LYP-D4_bonds_to_the_centre_Å": {"carboxyl O of C₂H₄NO₂": [2.463], "OH": [2.36], "H₂O": [2.378, 2.431, 2.521, 2.538, 2.542]}, "ωB97M-V_chemical_potential_less_that_with_no_outer_waters_kJ_per_mol": -18.0}], "the_first_cluster's_B3LYP-D4_atoms_Å": "Ca 0.000 0.000 0.000; N -2.316 2.699 -1.915; C -2.467 1.781 -3.046; C -1.971 0.377 -2.712; O -1.958 0.022 -1.495; O -1.591 -0.362 -3.660; H -2.947 2.438 -1.155; H -0.727 2.486 -1.373; H -3.515 1.676 -3.389; H -1.887 2.158 -3.900; O 2.049 -1.066 0.485; O 0.195 2.166 -1.085; O 1.148 1.363 1.812; O 3.728 0.626 -0.877; O 0.702 -1.032 -2.190; O -1.009 -1.969 0.872; H -2.575 3.645 -2.200; H 2.327 -1.783 -0.101; H 0.599 2.893 -0.566; H 2.035 1.030 2.069; H 1.246 2.316 1.625; H 3.820 1.471 -0.386; H 3.115 0.058 -0.336; H 1.285 -0.352 -2.592; H -0.081 -1.039 -2.782; H -1.954 -2.141 1.096; H -0.444 -2.429 1.533; O -1.764 1.046 1.496; H -1.556 0.807 2.421; H -1.673 2.032 1.476; O -3.712 -2.302 1.255; H -4.011 -2.312 2.177; H -3.950 -1.401 0.916; O -0.349 0.649 3.964; H 0.234 1.032 3.260; H -0.490 1.364 4.603; O 3.997 3.091 0.454; H 4.308 2.810 1.358; H 4.691 3.666 0.098; O -1.408 3.758 1.421; H -1.552 4.175 2.284; H -0.452 3.848 1.257; O 2.086 1.346 -2.937; H 1.385 1.758 -2.379; H 2.775 1.089 -2.272; O 1.465 3.971 0.650; H 2.429 3.742 0.553; H 1.430 4.938 0.702; O -4.066 0.234 0.265; H -3.497 0.137 -0.531; H -3.407 0.615 0.891; O 1.585 -1.207 4.573; H 1.708 -1.404 5.513; H 0.849 -0.550 4.519; O 3.348 -0.220 2.579; H 2.940 -0.640 1.753; H 2.849 -0.586 3.338; O 4.709 2.102 2.852; H 4.309 2.578 3.596; H 4.214 1.245 2.796; O 1.122 -2.848 2.339; H 1.522 -2.209 1.686; H 1.242 -2.400 3.203; O 0.478 0.745 -5.232; H -0.301 0.375 -4.763; H 1.120 0.916 -4.514"}], "run_times": ["a search by a learned potential (OrbMol-v2, with a cheap continuum), with single points by B3LYP-D4 in C-PCM water in PySCF, 2 runs (3 to 31 atoms): 18 to 959 s each on 8 vCPUs (AMD EPYC).", "relaxation of the likeliest forms by B3LYP-D4 in C-PCM water, in PySCF, 3 runs (30 to 31 atoms): 680 to 1,418 s each on 16 vCPUs (AMD EPYC).", "a search by a learned potential (OrbMol-v2, with a cheap continuum), with single points and forces by B3LYP-D4 in C-PCM water in PySCF, 3 runs (30 to 34 atoms): 901 to 1,455 s each on 8 vCPUs (AMD EPYC, Intel Xeon).", "relaxation of the likeliest forms by B3LYP-D4 in C-PCM water, in PySCF, 2 runs (25 atoms): 152 to 427 s each on 8 vCPUs (AMD EPYC, Intel Xeon).", "relaxation of the likeliest forms by B3LYP-D4 in C-PCM water, in PySCF (3 atoms): 17 s on 4 vCPUs (AMD EPYC).", "vibrations by B3LYP-D4 in C-PCM water, in PySCF (3 atoms): 5 s on 4 vCPUs (AMD EPYC).", "def2-TZVPD single points in PySCF, in four functionals in SMD water, and in ωB97M-V also in C-PCM and a vacuum, 11 runs (3 to 28 atoms): 11 to 1,001 s each on 4 vCPUs (AMD EPYC, Intel Xeon).", "def2-TZVPD single points in PySCF, in four functionals in SMD water, and in ωB97M-V also in C-PCM and a vacuum (31 atoms): 795 s on 8 vCPUs (Intel Xeon).", "vibrations by B3LYP-D4 in C-PCM water, in PySCF, 7 runs (24 to 28 atoms): 575 to 1,101 s each on 16 vCPUs (AMD EPYC, Intel Xeon).", "a search for forms with more bound waters by a learned potential (OrbMol-v2, with a cheap continuum), with single points by B3LYP-D4 in C-PCM water in PySCF, 2 runs (30 to 31 atoms): 110 to 135 s each on 8 vCPUs (AMD EPYC, Intel Xeon).", "a search of outer waters by a learned potential (OrbMol-v2, with a cheap continuum), 6 runs (60 to 67 atoms): 755 to 1,855 s each on 32 vCPUs (AMD EPYC, Intel Xeon).", "relaxation with outer waters by B3LYP-D4 in C-PCM water, in PySCF, 4 runs (63 to 67 atoms): 1,019 to 1,618 s each on 32 vCPUs (AMD EPYC, Intel Xeon).", "def2-TZVPD single points in PySCF, in three functionals in SMD water, 6 runs (60 to 67 atoms): 933 to 1,609 s each on 32 vCPUs (AMD EPYC, Intel Xeon).", "relaxation with outer waters by B3LYP-D4 in C-PCM water, in PySCF, 2 runs (60 to 61 atoms): 714 to 1,255 s each on 16 vCPUs (AMD EPYC).", "vibrations with outer waters by B3LYP-D4 in C-PCM water, in PySCF, 7 runs (61 to 66 atoms): 2,056 to 4,383 s each on 32 vCPUs (AMD EPYC, Intel Xeon)."]}